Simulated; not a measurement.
{"formula": "Hf3MnCo8", "space_group": "R3m", "property": "plasma frequency and Fermi velocity", "method": {"name": "r²SCAN", "program": "The DFT code and BoltzTraP2 26.3.1", "known_error": "In our tests on 28 metals, its plasma frequencies missed the measured ones by 13% in the median and were mostly too high, most of all in the magnets Fe and FeSn, at 1.7 and 2.6 times the measured."}, "notes": ["BoltzTraP2 interpolated the bands from 396 irreducible k-points. The sums over the Fermi surface are at 300 K, without spin–orbit coupling. The plasma frequency is Drude's, unscreened. All electrons are taken to have one mean free path λ, which isn't calculated. Correlations that make electrons heavier are left out.", "These are the figures of the magnetic order that is given, and can change much with that order.", "The remaining notes are on the crystal's structure and ground state.", "r²SCAN puts the magnetic metals Cr, Fe and Co too low in energy beside many of their compounds, so one that has been made can seem unstable, most of all where that element is among its competing phases.", "r²SCAN can give a metal moments that are too large, or that the real one lacks, and can choose the wrong order."], "values": {"plasma_frequency_eV": 2.86, "rms_fermi_velocity_1e5_m_per_s": 2.17, "resistivity_times_mean_free_path_1e-16_ohm_m2": 15.7, "lowest_plasma_frequency_eV": 2.71, "highest_plasma_frequency_eV": 2.94, "resistivity_times_mean_free_path_along_best_axis_1e-16_ohm_m2": 15.1, "resistivity_times_mean_free_path_along_worst_axis_1e-16_ohm_m2": 17.2, "spin_polarisation_of_current_percent": 25}, "structure": {"cell": {"a": 4.821, "c": 23.677}, "sites": [["Hf", "3a", 0, 0, 0], ["Hf", "3a", 0, 0, 0.1276], ["Hf", "3a", 0, 0, 0.5095], ["Mn", "3a", 0, 0, 0.6308], ["Co", "3a", 0, 0, 0.3162], ["Co", "3a", 0, 0, 0.8162], ["Co", "9b", 0.1669, 0.8331, 0.3995], ["Co", "9b", 0.1667, 0.8333, 0.9001]], "relaxed_in": "r²SCAN", "starting_structure": "a calculated one from the Alexandria database"}, "ground_state": {"method": "r²SCAN", "program": "dft", "energy_above_hull_meV_per_atom": 12, "magnetic_order": "ferromagnetic"}, "notes_on_the_results": {"notes": ["The plasma frequency is 2.94 eV in the ab plane and 2.71 along c, with a root mean square of 2.86.", "The resistivity times λ is 15.1 × 10⁻¹⁶ Ω m² in the ab plane and 17.2 along c, with a harmonic mean of 15.7.", "The mean plasma frequency is 2.27 eV for the majority spin and 1.75 eV for the minority spin, which add in squares. In these sums the two spins have 0.21 and 0.67 states per eV and atom, with root-mean-square velocities of 3.49 and 1.52 × 10⁵ m/s. With one relaxation time, the current's spin polarisation is 25%, in favour of the majority spin."]}, "run_times": {"this_property": ["r²SCAN single point with band energies, 6 runs (12 atoms, 784 k-points, spin-polarised): from 50 s (bands at 58 k-points) to 2.1 min (bands at 320 k-points) on 16 vCPUs (AMD EPYC), summing to 8.5 min.", "BoltzTraP2, band interpolation and Boltzmann transport, 3 runs (12 atoms, 20 bands): from 7 s (58 irreducible k-points) to 8 s (144 irreducible k-points) on 4 vCPUs (AMD EPYC), summing to 22 s.", "Together these used 2.3 vCPU-hours."]}}